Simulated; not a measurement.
{"formula": "MgGa2TeSe3", "space_group": "P1", "property": "effective masses", "method": {"name": "r²SCAN+rVV10 without spin–orbit coupling or phonons, as the bare bands' conductivity masses, averaged over each edge's carriers at 300 K", "program": "The DFT code and BoltzTraP2 26.3.1", "known_error": "In our tests against HSE06 with spin–orbit coupling, r²SCAN's mean masses were 8% off for the electrons of 12 semiconductors and 13% off for the holes of nine, which were mostly too light."}, "notes": ["A carrier's mass is the harmonic mean over directions.", "The distance to the next band is the least at one k-point, among the states within 0.1 eV of the edge.", "Spin–orbit coupling on its heavy atoms can change the masses markedly.", "The remaining notes are on the crystal's structure and ground state.", "The gap in r²SCAN+rVV10 is typically 20 to 30% too narrow, by our tests.", "With spin–orbit coupling a gap in r²SCAN+rVV10 is usually too narrow, so it needn't be nearer the real one than the gap without."], "values": {"electron_mass_mₑ": 0.23, "electron_masses_by_direction_mₑ": {"at 11° from [11−1]": 0.2, "at 12° from [1−10]": 0.21, "at 20° from the normal to the ab plane": 0.28}, "electron_density_of_states_mass_mₑ": 0.22, "effective_density_of_conduction_states_at_300_K_per_cm3": 2.5e+18, "conduction_bottom_at": "Γ", "distance_to_the_next_conduction_band_eV": 0.62, "hole_mass_mₑ": 0.79, "hole_masses_by_direction_mₑ": {"at 17° from c": 0.32, "at 19° from the normal to the ac plane": 2.6, "at 14° from the normal to the bc plane": 3.5}, "hole_density_of_states_mass_mₑ": 1.8, "effective_density_of_valence_states_at_300_K_per_cm3": 6.1e+19, "valence_top_at": "Γ", "distance_to_the_next_valence_band_eV": 0.1}, "structure": {"cell": {"a": 5.793, "b": 5.902, "c": 6.788, "alpha": 114.2, "beta": 114.46, "gamma": 91.08}, "sites": [["Mg", "1a", 0, 0, 0], ["Ga", "1a", 0.2162, 0.741, 0.4792], ["Ga", "1a", 0.4719, 0.5121, 0.9875], ["Te", "1a", 0.5948, 0.1405, 0.7038], ["Se", "1a", 0.0963, 0.6036, 0.7213], ["Se", "1a", 0.3761, 0.402, 0.2564], ["Se", "1a", 0.8447, 0.8723, 0.2533]], "relaxed_in": "r²SCAN+rVV10", "starting_structure": "a calculated one from the Open Quantum Materials Database"}, "ground_state": {"method": "r²SCAN+rVV10", "program": "dft", "energy_above_hull_meV_per_atom": 23, "magnetic_order": "none"}, "run_times": {"this_property": ["r²SCAN+rVV10 single point with band energies, 5 runs (7 atoms, 4×4×4 k-mesh): from 12 s (bands at 270 k-points) to 18 s (bands at 320 k-points) on 16 vCPUs, summing to 74 s.", "BoltzTraP2, band interpolation and Boltzmann transport (7 atoms, 5 bands, 688 irreducible k-points): 17 s on 4 vCPUs (AMD EPYC).", "Together these used 21 vCPU-minutes."]}}